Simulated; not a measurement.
{"formula": "Ba3Sn2N2", "space_group": "P2_1/m", "property": "Bader charges", "method": {"name": "r²SCAN+rVV10, with Bader's analysis of the density", "program": "our DFT code", "known_error": "In our tests on over 100 crystals, our DFT code's and VASP's mean charges of an element differed by 0.01 e in the median, and by about 0.3 e at most, in perchlorates, where our DFT code's match a calculation with all the electrons."}, "notes": ["Sites are numbered by element in the order of the structure's list, and are given only where an element's atoms differ by 0.05 e or more.", "A Bader charge is not an oxidation state: in a salt it's usually smaller, and in an alloy it also counts how the atoms share the space.", "Our own script averages the atoms' charges, and gives any maximum of the density on a bond between two like atoms of a non-metal or metalloid to those atoms.", "Electrons between the atoms, as in an electride, count as an atom's unless the density has a maximum there.", "The values leave out spin–orbit coupling."], "values": {"mean_charges_e": {"Ba": 1.3, "Sn": -0.27, "N": -1.69}, "charges_of_unlike_sites_e": {"Sn1": 0.28, "Sn2": -0.82}, "mean_basin_volumes_Å3": {"Ba": 28.8, "Sn": 37.9, "N": 18.9}}, "structure": {"cell": {"a": 9.908, "b": 4.18, "c": 10.455, "beta": 112.44}, "sites": [["Ba", "2e", 0.02, 0.25, 0.1677], ["Ba", "2e", 0.633, 0.25, 0.8607], ["Ba", "2e", 0.8267, 0.25, 0.4466], ["Sn", "2e", 0.261, 0.25, 0.8468], ["Sn", "2e", 0.4077, 0.25, 0.4372], ["N", "2e", 0.0671, 0.25, 0.6699], ["N", "2e", 0.1774, 0.25, 0.005]], "relaxed_in": "r²SCAN+rVV10", "starting_structure": "a calculated one from the Open Quantum Materials Database"}, "ground_state": {"method": "r²SCAN+rVV10", "program": "our DFT code", "energy_above_hull_meV_per_atom": 72, "magnetic_order": "none"}, "run_times": {"this_property": ["Our DFT code, r²SCAN+rVV10 single point with Bader charges (14 atoms, 240 k-points): 27 s on 16 vCPUs (Intel Xeon)."]}}